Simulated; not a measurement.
{"formula": "Ba2PaO4", "space_group": "Pbam", "property": "magnetic ground state among collinear orders", "method": {"name": "r²SCAN", "program": "dft", "known_error": "On compounds of Ce, Yb and the actinides in our tests, it told rightly whether a magnet has a net moment or is an antiferromagnet in 29 of 41, and gave moments to 30 of 43 that have no magnetic order. Its competing phases and elements may have used any of our builds. Put on one zero, their energies agreed within 0.13 meV per atom in nine of ten, but about one magnetic run in fifty ended in another state."}, "notes": ["The moments are spins alone, and a site's is that within a sphere whose radius is about 0.4 of its atom's shortest bond.", "The values with spin–orbit coupling rest on a further run, with no atom moved and the spins started along c. All the others leave it out.", "The polarisation is averaged over about 0.1 eV.", "Few compounds of Pa have been made, so a missing competing phase is likelier than usual.", "r²SCAN can give a metal moments that are too large, or that the real one lacks, and can choose the wrong order."], "caution": "Some of these results are doubtful; see the notes after them.", "values": {"magnetic_order": "ferromagnetic", "kind_of_order_is_decided_in_this_method": false, "net_moment_μB_per_formula_unit": 1.0, "magnetisation_T": 0.089, "site_moments_μB": {"Ba": 0.05, "Pa": 0.23}, "spin_polarisation_at_fermi_level_percent": 100, "whole_band_gap_of_the_insulating_spin_eV": 3.98, "with_spin_orbit": {"sizes_of_spin_moments_μB": {"Pa": 0.2}, "net_spin_moment_μB_per_formula_unit": 0.98}, "without_it_on_the_same_k_points": {"sizes_of_spin_moments_μB": {"Pa": 0.23}, "net_spin_moment_μB_per_formula_unit": 1.0}, "list_of_orders": [{"order": "parallel spins", "energy_meV_per_magnetic_atom": 0}, {"order": "spins opposed in none of the Pa–Pa pairs at 3.70 Å and half at 6.26 Å", "energy_meV_per_magnetic_atom": 0.8}, {"order": "spins opposed in none of the Pa–Pa pairs at 3.70 Å and all at 6.26 Å", "energy_meV_per_magnetic_atom": 0.9}, {"order": "spins opposed in half of the Pa–Pa pairs at 3.70 Å and none at 6.26 Å", "energy_meV_per_magnetic_atom": 4.6}]}, "structure": {"cell": {"a": 6.627, "b": 10.634, "c": 3.703}, "sites": [["Ba", "4g", 0.0516, 0.3267, 0], ["Pa", "2b", 0, 0, 0.5], ["O", "4g", 0.1784, 0.0636, 0], ["O", "4h", 0.1431, 0.821, 0.5]], "relaxed_in": "r²SCAN", "starting_structure": "a calculated one from the Alexandria database"}, "ground_state": {"method": "r²SCAN", "program": "dft", "energy_above_hull_meV_per_atom": 0}, "notes_on_the_results": {"notes": ["By their coarse meshes of k-points, the list's energies can be several meV off.", "The magnetic order is undecided, since the lowest states are too close to rank with confidence. One of them has opposed spins and no net moment, and the values are for another.", "This is the lowest state found from ten collinear starts. The list's distances and energies, per Pa, are from rougher runs with fewer k-points, on the structure relaxed from parallel spins. With the full k-points, and relaxed only where that promised a gain, the best other state of short period (spins opposed in none of the pairs at 3.70 Å and all at 6.26 Å) lies 0.9 meV per Pa higher. Most of the moment lies outside the spheres of the atoms that count as magnetic, so these energies aren't couplings between those atoms' spins. An order that turns over less often, as with two layers up and two down, or unevenly, as with one spin in four, lies closer to parallel spins, at +0.7 meV per Pa with the full k-points, but isn't counted as the best other state. The list leaves out the state without moments, which lies at +174.", "It is a half-metal, with its gap in the minority spin. r²SCAN puts the filled 5f levels of protactinium too high and the empty ones too low, which can close a gap, and then makes its magnetic order and spin polarisation unreliable. Such salts are usually insulators, so the real crystal may well have a gap."]}}